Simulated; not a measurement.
{"formula": "K2(OH)Br", "space_group": "P2_1/m", "property": "surface energy and band edges", "of": {"face": "(0 1 2)", "termination": "H (out of KHBr), with O at 0.23 Å, K at 0.46 Å, KBr (out of KHBr) at 0.99 Å and KHBr at 2.93 Å beneath it as cut"}, "method": {"name": "r²SCAN on a slab, with HSE06 for the band edges that are marked so", "program": "dft", "known_error": "In our tests on ten faces, ionisation energies were on average 0.4 eV off in HSE06 and 0.8 in r²SCAN, and up to 1.1 and 1.7 too low (MgO), and seven faces' affinities 0.3 and 0.4 eV off on average, and up to 0.9 and 1.2; the surface energy is untested."}, "notes": ["The band edges are the crystal's own, and leave out the face's states in the gap.", "The cut isn't flat, but goes round some atoms.", "The slab is bare and stoichiometric. A learned potential (PET-OMat) chose its cut and starting positions, from which r²SCAN relaxed it, with its middle held. A reconstruction may have been missed.", "The remaining notes are on the crystal's structure and ground state.", "The gap in r²SCAN is typically 20 to 30% too narrow, by our tests."], "structure": {"cell": {"a": 6.71, "b": 4.248, "c": 8.47, "beta": 108.15}, "sites": [["K", "2e", 0.205, 0.25, 0.3818], ["K", "2e", 0.2098, 0.25, 0.966], ["O", "2e", 0.8135, 0.25, 0.8281], ["H", "2e", 0.6622, 0.25, 0.7887], ["Br", "2e", 0.6784, 0.25, 0.3]], "relaxed_in": "r²SCAN", "starting_structure": "a calculated one from the Materials Project", "slab": {"atoms": 60, "thickness_A": 17.5, "surface_cell": {"a": 6.71, "b": 12.0, "gamma": 102.7}}}, "values": {"surface_energy_J_per_m2": 0.27, "ionisation_energy_eV": 5.31, "electron_affinity_eV": 1.02, "ionisation_energy_hse06_eV": 6.06, "electron_affinity_hse06_eV": 0.89, "gap_at_face_eV": 3.87, "filled_surface_states_above_valence_top_eV": 0.43, "tensile_surface_stress_averaged_over_directions_N_per_m": 0.2, "outer_atoms_move_out_from_slab_middle_A": {"H": 0.18}}, "ground_state": {"method": "r²SCAN", "program": "dft", "energy_above_hull_meV_per_atom": 3, "magnetic_order": "none"}, "notes_on_the_results": {"notes": ["The cut breaks 10.2 K–Br (3.33 to 3.35 Å) and 5.1 K–O (2.75 to 2.78 Å) bonds per nm², besides 2.5 H–Br (3.04 Å) contacts, for the two new faces together.", "Another cut of this face gives 0.19 J/m²."]}, "run_times": {"this_property": ["The learned potential PET-OMat, first guess at the structure, which DFT may not use (10 atoms): 7 s on 4 vCPUs (AMD EPYC).", "The learned potential PET-OMat, screening and relaxations of candidate slabs, 3 runs (at most 128 atoms): from 96 s (1 face) to 7.0 min (14 faces) on 16 vCPUs (AMD EPYC), summing to 10 min.", "r²SCAN relaxation in a fixed cell, 10 runs (cell with vacuum): from 8 s (20 atoms, 8 k-points, 4 steps) to 37 s (60 atoms, 6 k-points, 5 steps) on 16 vCPUs (AMD EPYC), summing to 3.0 min.", "r²SCAN single point, 9 runs: from 7 s (10 atoms, 45 k-points) to 18 s (20 atoms, 15 k-points, cell with vacuum) on 4 vCPUs (AMD EPYC), summing to 1.9 min.", "r²SCAN single point, 9 runs (cell with vacuum): from 7 s (30 atoms, 15 k-points) to 21 s (60 atoms, 6 k-points) on 16 vCPUs (AMD EPYC), summing to 2.0 min.", "r²SCAN single point with band energies, 5 runs (cell with vacuum): from 18 s (30 atoms, 15 k-points, bands at 26 k-points) to 44 s (60 atoms, 6 k-points, bands at 17 k-points) on 16 vCPUs (AMD EPYC), summing to 2.4 min.", "r²SCAN single point with band energies, 2 runs (10 atoms, bands at 1 k-point): 6 s (30 k-points) and 7 s (45 k-points) on 4 vCPUs (AMD EPYC).", "HSE06 single point with band energies (10 atoms, 30 k-points, bands at 3 k-points): 10 s on 16 vCPUs (AMD EPYC).", "HSE06 single point, 5 runs (cell with vacuum): from 18 s (20 atoms, 6 k-points) to 56 s (40 atoms, 4 k-points) on 16 vCPUs (AMD EPYC), summing to 2.7 min.", "Together these used 5.7 vCPU-hours.", "These runs were for 5 cuts of its faces together."]}}